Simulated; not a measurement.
{"formula": "PbO", "space_group": "Pmn2_1", "property": "piezoelectric response", "method": {"name": "r²SCAN+rVV10, from the Berry phases and stresses of strained cells, the Born charges and the vibrations at Γ, at 0 K, with the response to a field in r²SCAN", "program": "dft", "known_error": "In our tests of r²SCAN on three crystals like wurtzite, d₃₃ was 2 to 20% from the measured one, and a soft crystal's coefficients, or those whose electrons' and atoms' parts largely cancel, can be much further off."}, "notes": ["The coefficients are the independent ones of one domain, in Voigt's notation, with x along a and y in the plane of a and b. e is for a held strain, and d for a free crystal. Both change sign in the inverted crystal.", "The values leave out spin–orbit coupling.", "The remaining notes are on the crystal's structure and ground state.", "The gap in r²SCAN+rVV10 is typically 20 to 30% too narrow, by our tests.", "With spin–orbit coupling a gap in r²SCAN+rVV10 is usually too narrow, so it needn't be nearer the real one than the gap without."], "caution": "Some of these results are doubtful; see the notes after them.", "values": {"largest_longitudinal_e_C_per_m2": 4.78, "largest_longitudinal_d_pC_per_N": null, "largest_shear_d_pC_per_N": null, "size_of_hydrostatic_d_pC_per_N": 72.8, "largest_longitudinal_g_mV_m_per_N": 162, "largest_thickness_coupling_k2_percent": 56.7, "largest_shear_thickness_coupling_k2_percent": 86.2, "largest_clamped_film_e31f_C_per_m2": null, "largest_harvesting_figure_GPa": null, "e_C_per_m2": {"e15": -3.65, "e24": 0.05, "e31": -1.75, "e32": -0.19, "e33": -4.25}, "d_pC_per_N": null, "elastic_constants_GPa": {"C11": 112, "C12": 11.9, "C13": 11.2, "C22": 36.6, "C23": 11.6, "C33": 49.7, "C44": 8.2, "C55": 4.9, "C66": 6.8}}, "structure": {"cell": {"a": 3.489, "b": 6.042, "c": 3.567}, "sites": [["Pb", "2a", 0, 0.2292, 0], ["O", "2a", 0, 0.8657, 0.0882]], "relaxed_in": "r²SCAN+rVV10", "starting_structure": "a calculated one from the Alexandria database"}, "ground_state": {"method": "r²SCAN+rVV10", "program": "dft", "energy_above_hull_meV_per_atom": 35, "magnetic_order": "none"}, "notes_on_the_results": {"notes": ["Strain coefficients, for a free crystal, as calculated but too unsure to count: d₁₅ = −746, d₂₄ = 6.0, d₃₁ = −9.5, d₃₂ = 26.0 and d₃₃ = −89.4 pC/N.", "The longitudinal e is largest in size along (x, y, z) = (0.61, 0.00, 0.79), at −4.78 C/m². Of that, +0.47 comes from the electrons with the atoms held, and −5.25 from the atoms' shifts.", "A plate's most nearly longitudinal thickness vibration has a coupling k² of up to 56.7%, with the plate's normal along (x, y, z) = (0.52, 0.00, 0.85). Along it, the static permittivity with the cell held is 45.1, and the stiffness against stretching is 43 GPa. A shear thickness vibration's k² is up to 86.2%, with the normal along a. Its motion is along (x, y, z) = (0.00, 0.00, 1.00), with an e of 3.65 C/m² in size and a stiffness at zero field of 4.9 GPa. The static permittivity along that normal is 49.3.", "A clamped film's transverse coefficient e₃₁,f is too unsure to count as a result, since a small error in the forces would change it by more than a quarter.", "The strain coefficients d are too unsure to count one by one, since together they would change by more than a quarter with C₁₁, C₂₂, … C₆₆ each 1 GPa stiffer and the vibrations stiffer by their likely error. Most of that change comes from the vibrations, the lowest of which is at 58 cm⁻¹. So stiffened, the largest longitudinal d would be 183 pC/N and the largest shear coefficient would be 420 pC/N. A plate's largest voltage coefficient g is less sensitive, and is 162 mV m/N in size, with the field along (x, y, z) = (0.54, 0.00, 0.84). The hydrostatic coefficient, which is the polarisation that an equal pressure on all sides gives, is less sensitive, and is 72.8 pC/N in size. For a field along the polar axis, in whichever sense gives the larger result, the least of the three principal strain coefficients is −26.0 pC/N.", "Those oversensitive figures came out as follows: e₃₁,f 5.42 C/m², e₃₁,f²/ε 18.7 GPa, the largest longitudinal d 309.5 pC/N and the largest shear coefficient 745.6 pC/N.", "The remaining notes are on the crystal's structure and ground state.", "The crystal lies 35 meV per atom above another structure of this formula, a measured one (COD 9012701) in space group P4/nmm."]}, "run_times": {"this_property": ["r²SCAN+rVV10 finite-difference Γ-point phonons with their ground state (4 atoms, 192 k-points): 12 s on 16 vCPUs (AMD EPYC).", "r²SCAN DFPT permittivity and Born charges with their ground state (4 atoms, 192 k-points, further k-points of its own for the field's response): 38 s on 4 vCPUs (Intel Xeon).", "r²SCAN+rVV10 single point with Berry-phase polarisation, 7 runs (4 atoms, 196 k-points): 8 to 10 s each on 4 vCPUs (Intel Xeon), summing to 67 s.", "Together these used 10 vCPU-minutes."]}}